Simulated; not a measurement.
{"formula": "CaPtO3", "space_group": "Cmcm", "property": "relaxed structure and ground state", "method": {"name": "PBE+D3", "program": "dft", "in_general": "The crystal is relaxed with density functional theory in a plane-wave PAW code, using PBE+D3, with spin. That is PBE, a GGA functional, with the D3(BJ) correction for dispersion forces. DFT starts from a learned potential's guess (PET-MAD or PET-OMat) where that lies near the starting structure, and from the starting structure too where the guess goes far. A few collinear magnetic orders are tried wherever a moment survives, and the relaxation keeps the starting symmetry unless such an order lowers it. All this is at 0 K, for perfectly ordered crystals, without zero-point energy, spin–orbit coupling or a Hubbard U."}, "structure": {"cell": {"a": 3.157, "b": 9.875, "c": 7.366}, "sites": [["Ca", "4c", 0, 0.2496, 0.25], ["Pt", "4a", 0, 0, 0], ["O", "4c", 0, 0.9157, 0.25], ["O", "8f", 0, 0.3712, 0.547]], "relaxed_in": "PBE+D3", "starting_structure": "a measured one from the Crystallography Open Database", "before_relaxation": {"space_group": "Cmcm", "cell": {"a": 3.126, "b": 9.92, "c": 7.351}, "sites": [["Ca", "4c", 0, 0.25, 0.25], ["Pt", "4a", 0, 0, 0], ["O", "4c", 0, 0.9253, 0.25], ["O", "8f", 0, 0.377, 0.5451]]}}, "values": {"volume_Å3_per_atom": 11.48, "density_g_per_cm3": 8.19, "formation_energy_eV_per_atom": -1.65, "band_gap_eV": 1.24, "least_direct_gap_eV": 1.35, "magnetic_order": "none"}, "measured": ["Measured at an unlisted temperature: a = 3.126 Å, b = 9.920 Å and c = 7.351 Å (Ohgushi et al., Physics and Chemistry of Minerals, 2008; COD 9010961). That crystal was made under high pressure. The relaxed volume is 0.7% larger. In the measured cell, the relaxed fractional coordinates put every atom within 0.10 Å of its measured place."], "notes_on_the_results": {"notes": ["Relaxed CaPtO₃: space group Cmcm, 10 atoms in the primitive cell, 11.48 Å³ per atom, 8.19 g/cm³", "Neighbours: Ca has 8 O (2 at 2.28, 4 at 2.48 and 2 at 2.50 Å) [1 more O at 3.30 Å]. Pt has 6 O (2 at 2.02 and 4 at 2.06 Å) [PtO₆ octahedron, angles 80 to 100°]. O1 has 2 Pt at 2.02 Å (131° apart) and 2 Ca at 2.28 Å. O2 has 2 Pt at 2.06 Å (100° apart) and 3 Ca (2 at 2.48 and 1 at 2.50 Å). The shortest Ca–Pt distance is 3.08 Å, Ca–Ca 3.16 Å and Pt–Pt 3.16 Å.", "Formation energy: −1.650 eV per atom, from fcc Ca (space group Fm-3m), fcc Pt (space group Fm-3m) and O₂ molecules.", "Magnetism: no moments survive from a start with parallel spins.", "Band gap (PBE+D3): 1.24 eV, indirect, from a point near k = (0.45, 1, 0) to a point near k = (0.34, 1, 0.31). The least direct gap is 1.35 eV, at a point near k = (0.37, 1, 0). Here k is in the reciprocal axes of the conventional cell."]}, "run_times": {"this_calculation": ["PBE+D3 single point, 2 runs (10 atoms): 6 s (96 k-points, spin-polarised) and 6 s (400 k-points) on 4 vCPUs (AMD EPYC).", "PBE+D3 relaxation (10 atoms, 96 k-points, 6 steps): 6 s on 4 vCPUs (AMD EPYC).", "PBE+D3 single point with band energies, 2 runs (10 atoms, 96 k-points): 5 s (bands at 24 k-points) and 9 s (bands at 101 k-points) on 4 vCPUs (AMD EPYC).", "s-dftd3, D3 dispersion energies at several volumes (10 atoms): 2 s on 4 vCPUs (AMD EPYC).", "Together these used 2.3 vCPU-minutes."]}}